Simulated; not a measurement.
{"reaction": "[Al(SO₄)(H₂O)₅]⁺ + SO₄²⁻ ⇌ [Al(SO₄)₂(H₂O)₄]⁻ + H₂O", "what": "Binding of SO₄²⁻, to give Al(III) with 2 × sulfate, at a net charge of −1", "ligand": {"name": "sulfate", "as_a_neutral_molecule": "H₂SO₄", "SMILES_without_its_movable_protons,_and_with_its_donors_numbered": "[O-:1]S([O-:2])(=[O:3])=[O:4]"}, "about": "An equilibrium in water at 25 °C and infinite dilution, of the sort that decides what wet etches, cleans and polishes dissolve and keep in solution. A complex here has one central atom, and is given in its lowest form found, with whatever number of bound waters that has. Ions and ligands are crossed to fill series, so many of these species would really precipitate, polymerise or react further, or form too slowly to be seen, and none of that is considered.", "series": ["Binding of SO₄²⁻, to give M(III) with 2 × sulfate, at a net charge of −1", "Binding of L, with a charge of −2, to give Al(III) with 2 × L, at a net charge of −1", "Binding of SO₄²⁻, to give Al(III) with n × sulfate, at a net charge of +3 − 2n"], "method": {"solvent": "There are two models of the water, both inside a continuum. The fuller one gives each solute 12 explicit outer waters, beyond any that are bound to its centre. The other has no outer waters. The continuum has no hydrogen bonds, and hydrates small or highly charged ions too weakly, so without outer waters a reaction that neutralises charge is often too favourable by many powers of ten.", "structures": "The learned potential OrbMol-v2, with a cheap continuum and corrections from DFT, searched the number of bound waters, the donors, the protons' places, the shape and the conformation. The lowest forms were then relaxed in B3LYP-D4 by PySCF, in C-PCM water with SMD's radii, with def2-SVP on H to F, def2-TZVP on heavier atoms (less the main groups' f functions), and diffuse functions on N, chalcogens and halogens. They were ranked by their free energy in ωB97M-V, the main method, less 8 kJ/mol for each bound water, which is our estimate of its gain from outer waters. The lowest was given outer waters, as were any close second and any likely form with one or two more bound waters, which may last only among outer ones. The lowest of those was then taken, by that method and the potential's vibrations, or by DFT's own where those were in doubt. It's used in every method. The model with no outer waters uses the form from which that cluster was begun, which needn't be its own lowest. Except under its clusters, a species is described below as it is with no outer waters.", "outer_waters": "The learned potential searched about 250 arrangements of the outer waters on that form, and B3LYP-D4 relaxed the whole of the likeliest cluster in which the solute keeps its protons and ligands. Its vibrations are from one-sided differences of DFT's forces, less the potential's estimate of their anharmonic error. A solute X has the chemical potential of X(H₂O)₁₂, less that of (H₂O)₁₂ at a twelfth of the liquid's concentration. One minimum so stands for the liquid's many arrangements. Bound waters may come off as it relaxes, which leaves more than 12 outer ones, and those further ones are subtracted at water's own chemical potential. The solute's conformation isn't searched again among the waters, so it may keep an inner hydrogen bond that they would really open. A free ligand, or an ion with only water's ligands, usually has the mean of two or three independent searches. Any CCSD(T) value with outer waters is ωB97M-V's, plus what CCSD(T) changes in the reaction without them, in which each proton is for this counted as H₃O⁺ less H₂O. There is none if a species has another form among the waters.", "free_energies": "All methods share the terms for nuclear motion: a rigid rotor with B3LYP-D4's unscaled harmonic vibrations, from differences of its forces, with Grimme's free-rotor entropy for modes under about 100 cm⁻¹. Small imaginary wavenumbers, which waters' nearly free turns often give, count as real. The terms include the spin's multiplicity and the symmetry number, which for a complex and its clusters is that of its donors on the nearest ideal polyhedron, halved if it's chiral and its ligand isn't. A linear complex has the whole molecule's, if that is larger. Other forms, conformers and orbital degeneracy aren't counted. Solutes are at 1 mol/L, and water is the pure liquid.", "energies": "Final energies are single points by PySCF, in the def2-TZVPD basis with density fitting, in SMD's continuum of water at 25 °C, with SMD18's radii for Br and I and at least 2 Å for each metal. Elements past Kr have def2's scalar-relativistic core potentials, and there is no other relativity, no spin–orbit coupling and no counterpoise correction. The second continuum is C-PCM, with 1.2 times the van der Waals radii (1.32 Å for H, and at least 2.4 Å for metals) and no surface tensions. The values in a vacuum are on the same structures. There most ions with two or more negative charges don't bind their last electrons, which only the basis holds in. CCSD(T) is a composite estimate of its basis limit in a vacuum, with ωB97M-V's solvation energy added: Hartree–Fock in quadruple zeta, MP2's correlation extrapolated from triple and quadruple zeta (both by PySCF), and Psi4's DLPNO-CCSD(T) less its local MP2 in triple zeta, with its normal cut-offs, but for a tight one on pairs and looser ones on triples. The bases are jun-cc-pV(n+d)Z for H, B to F and Al to Cl, cc-pwCVnZ for the d block, and aug-cc-pwCVnZ less its highest diffuse shell for the heavier p block, with core potentials from Cu on. The d block's outer cores and the heavier p block's d shells are correlated, and other cores are frozen. On 14 small reactions of ours, the local approximation was 0.014 eV (0.6% of their mean size) from canonical CCSD(T) on average, and at most 0.04 eV (3%), and bound every complex a little too weakly.", "water": "With outer waters, a water molecule's chemical potential is the step from (H₂O)₁₂ to (H₂O)₁₃, by the means of about 16 searches of each. Without them, it's that of one molecule in the continuum, at 55.34 mol/L.", "properties": "Charges, spins and Wiberg's bond orders are of ωB97M-V's orbitals in SMD, in intrinsic atomic orbitals that are built on the free atoms' Hartree–Fock orbitals. The frontier levels are that calculation's too, where the lowest empty one is often a diffuse state, and the dipole is about the centre of mass.", "tests": "Of 464 species that were searched again with twice the starts, 13 came out over 14 kJ/mol lower with outer waters, which is 2.5 powers of ten in a constant, and 13 as much higher. The largest fall was 25 kJ/mol. Of 925 searches of outer waters on ions that had several, 1 ended over 25 kJ/mol above their middle one, or the lower of two. Such a stray is left out, but wouldn't be noticed in a complex with a ligand, which nearly always has only one. In 189 reactions with no outer waters, ωB97M-V/def2-QZVPPD was 2.9 kJ/mol from the main method on average (4.2% of their free energies' mean size). In 189 reactions with no outer waters, ωB97M-V by Psi4 was 0.9 kJ/mol from the main method on average (1.3% of their free energies' mean size).", "runs": "The runs below include those on rival forms, whose warnings needn't apply to the forms that are used."}, "results": [{"model": "with 12 outer waters", "equation": "[Al(SO₄)(H₂O)₅]⁺ + SO₄²⁻ ⇌ [Al(SO₄)₂(H₂O)₄]⁻ + H₂O", "known_error": "Against 553 binding constants that were measured, or follow from measured constants, ωB97M-V's values with 12 outer waters were 2.5 powers of ten off on average (50% of their mean size), with a mean error of +1.8. The other methods' average misses were: PBE0-D3(BJ) 3.3, r²SCAN-D4 2.9, CCSD(T) 2.5 (on 131). Between like-charged cases that differ only in the ion or the ligand, the 2741 changes were off by 67% of their measured mean size, and 92% of the 1754 of a power of ten or more had the right sign. Within one oxidation state, the 2708 changes were off by 67% of their measured mean size, and 92% of the 1736 of a power of ten or more had the right sign. The check of ωB97M-V, whose marks were 2 powers of ten, 50% and 85%, was missed. For the 270 with a ligand that we class, like this one, as binding by one donor, the mean error was +0.3, with a standard deviation of 1.9. For the 7 with this case's charges, the mean error was +0.3, with a standard deviation of 2.8. For the 10 with this ion, the mean error was +3.8, with a standard deviation of 4.7. For the 24 with this ligand, the mean error was +0.9, with a standard deviation of 1.7.", "scatter": "Independent searches of one solute's outer waters scatter by about 6 kJ/mol, which here is a standard deviation of about 1.5 in the value.", "log₁₀ K of binding": {"ωB97M-V": 1.7, "PBE0-D3(BJ)": 2.8, "r²SCAN-D4": 1.6, "CCSD(T)": 2.6}, "agreement": "The 4 methods agree in sign, and span 1.2, or 71% of ωB97M-V's value. They share the structures and the model of the water, whose errors aren't in that spread."}, {"model": "with no outer waters", "equation": "[Al(SO₄)(H₂O)₅]⁺ + SO₄²⁻ ⇌ [Al(SO₄)₂(H₂O)₄]⁻ + H₂O", "known_error": "Against 553 binding constants that were measured, or follow from measured constants, ωB97M-V's values with no outer waters were 9.3 powers of ten off on average (185% of their mean size), with a mean error of +9.3. The other methods' average misses were: PBE0-D3(BJ) 10.0, r²SCAN-D4 10.1, LC-ωPBE-D3(BJ) 10.4, CCSD(T) 9.1 (on 188). Between like-charged cases that differ only in the ion or the ligand, the 2741 changes were off by 121% of their measured mean size, and 93% of the 1754 of a power of ten or more had the right sign. Within one oxidation state, the 2708 changes were off by 120% of their measured mean size, and 93% of the 1736 of a power of ten or more had the right sign. The check of ωB97M-V, whose marks were 2 powers of ten, 50% and 85%, was missed. For the 270 with a ligand that we class, like this one, as binding by one donor, the mean error was +6.9, with a standard deviation of 5.1. For the 7 with this case's charges, the mean error was +9.1, with a standard deviation of 3.3. For the 10 with this ion, the mean error was +20.4, with a standard deviation of 11.9. For the 24 with this ligand, the mean error was +8.6, with a standard deviation of 3.5.", "log₁₀ K of binding": {"ωB97M-V": 13.3, "PBE0-D3(BJ)": 14.3, "r²SCAN-D4": 14.6, "LC-ωPBE-D3(BJ)": 13.5, "CCSD(T)": 14.1}, "agreement": "The 5 methods agree in sign, and span 1.3, or 10% of ωB97M-V's value. They share the structures and the model of the water, whose errors aren't in that spread.", "in_another_continuum": {"ωB97M-V in C-PCM": 21.5}}], "free_energy's_parts_kJ_per_mol": {"ωB97M-V energy in a vacuum": -1215.2, "ωB97M-V SMD solvation": 1117.1, "B3LYP-D4 nuclear motion, with spin and symmetry": 22.4, "total with no outer waters": -75.7, "ωB97M-V change to the model with outer waters": 65.8, "total with 12 outer waters": -9.9}, "species": [{"species": "[Al(SO₄)(H₂O)₅]⁺", "spin": "singlet", "coordination_number": 6, "shape": "octahedral", "opposite_each_other": ["H₂O and H₂O", "H₂O and H₂O", "H₂O and sulfuryl O of SO₄"], "bonds_to_the_centre": [{"donor": "sulfuryl O of SO₄", "B3LYP-D4_lengths_Å": [1.842], "ωB97M-V_bond_orders": [0.48]}, {"donor": "H₂O", "B3LYP-D4_lengths_Å": [1.913, 1.919, 1.923, 1.925, 1.929], "ωB97M-V_bond_orders": [0.38, 0.36, 0.36, 0.36, 0.37]}], "ωB97M-V_charges_e": {"Al": 1.52, "SO₄": -1.48, "H₂O, on average": 0.19}, "most_positive_proton": {"on": "O", "ωB97M-V_charge_e": 0.459, "B3LYP-D4_bond_length_Å": 0.973}, "ωB97M-V_levels_eV": {"highest filled": -10.31, "lowest empty": 0.348}, "ωB97M-V_dipole_D": 31.59, "ωB97M-V_SMD_solvation_energy_kJ_per_mol": -612.3, "CCSD_T1_diagnostic": 0.0125, "B3LYP-D4_zero_point_energy_kJ_per_mol": 382.3, "symmetry_number": 4, "searched": {"relaxations by the learned potential": 660, "constitutions ranked by DFT": 44, "forms that DFT began to relax": 9}, "its_clusters_with_outer_waters": [{"hydrogen_bonds_given_to_the_outer_waters": 8, "hydrogen_bonds_taken_from_them": 3, "ωB97M-V_charge_on_them_e": 0.61, "B3LYP-D4_bonds_to_the_centre_Å": {"sulfuryl O of SO₄": [1.878], "H₂O": [1.889, 1.898, 1.907, 1.916, 1.954]}, "ωB97M-V_chemical_potential_less_that_with_no_outer_waters_kJ_per_mol": -64.8}]}, {"species": "SO₄²⁻", "spin": "singlet", "ωB97M-V_most_negative_donor's_charge_e": -1.14, "ωB97M-V_levels_eV": {"highest filled": -9.054, "lowest empty": 1.174}, "ωB97M-V_dipole_D": 0.01, "ωB97M-V_SMD_solvation_energy_kJ_per_mol": -984.4, "CCSD_T1_diagnostic": 0.0166, "B3LYP-D4_zero_point_energy_kJ_per_mol": 39.5, "symmetry_number": 12, "searched": {"relaxations by the learned potential": 176, "constitutions ranked by DFT": 1, "forms that DFT began to relax": 1}, "its_clusters_with_outer_waters": [{"hydrogen_bonds_given_to_the_outer_waters": 0, "hydrogen_bonds_taken_from_them": 10, "ωB97M-V_charge_on_them_e": -0.57, "ωB97M-V_chemical_potential_less_that_with_no_outer_waters_kJ_per_mol": -30.4}, {"hydrogen_bonds_given_to_the_outer_waters": 0, "hydrogen_bonds_taken_from_them": 9, "ωB97M-V_charge_on_them_e": -0.55, "ωB97M-V_chemical_potential_less_that_with_no_outer_waters_kJ_per_mol": -24.2}, {"hydrogen_bonds_given_to_the_outer_waters": 0, "hydrogen_bonds_taken_from_them": 10, "ωB97M-V_charge_on_them_e": -0.57, "ωB97M-V_chemical_potential_less_that_with_no_outer_waters_kJ_per_mol": -30.1}]}, {"species": "[Al(SO₄)₂(H₂O)₄]⁻", "spin": "singlet", "coordination_number": 6, "shape": "octahedral", "opposite_each_other": ["H₂O and H₂O", "H₂O and sulfuryl O of SO₄", "H₂O and sulfuryl O of SO₄"], "bonds_to_the_centre": [{"donor": "sulfuryl O of SO₄", "B3LYP-D4_lengths_Å": [1.858, 1.858], "ωB97M-V_bond_orders": [0.46, 0.46]}, {"donor": "H₂O", "B3LYP-D4_lengths_Å": [1.937, 1.937, 1.942, 1.942], "ωB97M-V_bond_orders": [0.36, 0.36, 0.36, 0.36]}], "ωB97M-V_charges_e": {"Al": 1.45, "SO₄, on average": -1.5, "H₂O, on average": 0.14}, "most_positive_proton": {"on": "O", "ωB97M-V_charge_e": 0.443, "B3LYP-D4_bond_length_Å": 0.971}, "ωB97M-V_levels_eV": {"highest filled": -10.174, "lowest empty": 0.537}, "ωB97M-V_dipole_D": 21.59, "ωB97M-V_SMD_solvation_energy_kJ_per_mol": -448.8, "CCSD_T1_diagnostic": 0.0138, "B3LYP-D4_zero_point_energy_kJ_per_mol": 366.4, "symmetry_number": 2, "searched": {"relaxations by the learned potential": 924, "constitutions ranked by DFT": 75, "forms that DFT began to relax": 9}, "B3LYP-D4_harmonic_wavenumbers_cm⁻¹": "35 48 81 120 141 175 184 197 207 210 245 264 267 281 298 305 327 340 352 368 382 387 440 453 454 463 493 497 500 572 575 600 604 638 648 662 672 708 727 907 923 929 950 973 982 998 1007 1077 1078 1184 1185 1593 1597 1613 1617 3103 3111 3189 3194 3777 3779 3788 3790", "B3LYP-D4_atoms_Å": "Al 0.000 0.000 0.000; O 0.436 -1.803 0.110; S -0.350 -3.042 -0.344; O -1.654 -2.996 0.363; O -0.550 -2.901 -1.806; O 0.427 -4.221 0.003; O 2.674 1.608 1.493; S 2.577 1.689 0.016; O 1.742 0.479 -0.433; O 1.816 2.897 -0.388; O 3.875 1.606 -0.635; O -0.436 -0.262 -1.875; O -1.808 -0.389 0.577; O 0.436 0.262 1.874; O -0.576 1.836 -0.222; H 0.213 2.450 -0.320; H -2.553 0.040 0.125; H -0.237 0.632 2.467; H -1.181 0.228 -2.258; H -0.553 -1.229 -2.099; H -1.982 -1.377 0.577; H -1.166 2.226 0.443; H 1.276 0.790 1.992", "its_clusters_with_outer_waters": [{"hydrogen_bonds_given_to_the_outer_waters": 4, "hydrogen_bonds_taken_from_them": 7, "ωB97M-V_charge_on_them_e": 0.04, "B3LYP-D4_bonds_to_the_centre_Å": {"sulfuryl O of SO₄": [1.874, 1.902], "H₂O": [1.915, 1.917, 1.919, 1.924]}, "ωB97M-V_chemical_potential_less_that_with_no_outer_waters_kJ_per_mol": -36.2}], "the_first_cluster's_B3LYP-D4_atoms_Å": "Al 0.000 0.000 0.000; O -0.407 -1.735 0.580; S -1.466 -2.724 0.108; O -2.783 -2.079 0.242; O -1.173 -3.047 -1.307; O -1.355 -3.916 0.962; O 2.740 1.296 1.661; S 3.026 0.614 0.380; O 1.865 -0.352 0.119; O 3.008 1.601 -0.738; O 4.255 -0.155 0.407; O -0.015 -0.649 -1.801; O -1.867 0.463 -0.049; O 0.082 0.602 1.820; O 0.317 1.751 -0.713; H 1.265 1.927 -0.913; H -2.155 0.962 -0.873; H -0.590 1.273 2.153; H -0.180 -0.051 -2.581; H -0.452 -1.517 -1.945; H -2.454 -0.325 0.051; H -0.024 2.559 -0.223; H 0.978 0.935 2.055; O 1.520 -3.725 -2.022; H 0.574 -3.566 -1.830; H 1.969 -3.546 -1.158; O -0.161 1.106 -3.783; H -0.357 0.752 -4.664; H 0.835 1.150 -3.724; O 3.709 4.283 -0.569; H 3.524 3.326 -0.695; H 3.303 4.717 -1.335; O -2.417 1.838 -2.230; H -3.191 1.540 -2.732; H -1.647 1.662 -2.815; O 1.085 -4.426 2.185; H 0.200 -4.252 1.792; H 1.058 -4.002 3.056; O 2.679 -3.075 0.369; H 2.132 -3.521 1.057; H 2.386 -2.142 0.371; O -2.466 -3.802 3.542; H -3.285 -3.291 3.463; H -2.103 -3.825 2.631; O 2.083 4.046 1.684; H 2.284 3.089 1.768; H 2.650 4.318 0.926; O 2.506 0.903 -3.447; H 2.568 -0.082 -3.486; H 2.731 1.130 -2.521; O -0.383 3.875 0.669; H 0.523 4.049 1.059; H -0.640 4.680 0.194; O 2.696 -1.850 -3.644; H 2.218 -2.502 -3.069; H 2.533 -2.148 -4.551; O -1.602 2.452 2.640; H -2.519 2.215 2.430; H -1.334 3.101 1.946"}], "run_times": ["a search by a learned potential (OrbMol-v2, with a cheap continuum), with single points by B3LYP-D4 in C-PCM water in PySCF, 2 runs (21 to 23 atoms): 212 to 381 s each on 16 vCPUs (AMD EPYC, Intel Xeon).", "relaxation of the likeliest forms by B3LYP-D4 in C-PCM water, in PySCF (21 atoms): 610 s on 8 vCPUs (AMD EPYC).", "a search by a learned potential (OrbMol-v2, with a cheap continuum), with single points and forces by B3LYP-D4 in C-PCM water in PySCF, 4 runs (21 to 24 atoms): 334 to 651 s each on 16 vCPUs (AMD EPYC).", "a search by a learned potential (OrbMol-v2, with a cheap continuum), with single points by B3LYP-D4 in C-PCM water in PySCF, 2 runs (3 to 5 atoms): 18 to 42 s each on 8 vCPUs (AMD EPYC).", "relaxation of the likeliest forms by B3LYP-D4 in C-PCM water, in PySCF, 2 runs (3 to 5 atoms): 17 to 28 s each on 4 vCPUs (AMD EPYC).", "vibrations by B3LYP-D4 in C-PCM water, in PySCF, 2 runs (3 to 5 atoms): 5 to 33 s each on 4 vCPUs (AMD EPYC).", "def2-TZVPD single points in PySCF, in four functionals in SMD water, and in ωB97M-V also in C-PCM and a vacuum, 5 runs (3 to 21 atoms): 11 to 692 s each on 4 vCPUs (AMD EPYC).", "vibrations by B3LYP-D4 in C-PCM water, in PySCF, 2 runs (21 to 23 atoms): 496 to 1,134 s each on 16 vCPUs (AMD EPYC).", "a search of outer waters by a learned potential (OrbMol-v2, with a cheap continuum), 5 runs (41 to 59 atoms): 677 to 1,558 s each on 32 vCPUs (AMD EPYC).", "relaxation with outer waters by B3LYP-D4 in C-PCM water, in PySCF, 4 runs (41 to 57 atoms): 546 to 1,301 s each on 16 vCPUs (AMD EPYC, Intel Xeon).", "vibrations with outer waters by B3LYP-D4 in C-PCM water, in PySCF, 10 runs (41 to 59 atoms): 1,433 to 3,008 s each on 32 vCPUs (AMD EPYC, Intel Xeon).", "def2-TZVPD single points in PySCF, in three functionals in SMD water, 2 runs (57 to 59 atoms): 932 to 1,215 s each on 32 vCPUs (AMD EPYC).", "def2-TZVPD single points in PySCF, in three functionals in SMD water, 3 runs (41 atoms): 486 to 652 s each on 16 vCPUs (AMD EPYC).", "relaxation of the likeliest forms by B3LYP-D4 in C-PCM water, in PySCF (23 atoms): 851 s on 16 vCPUs (AMD EPYC).", "def2-TZVPD single points in PySCF, in four functionals in SMD water, and in ωB97M-V also in C-PCM and a vacuum, 3 runs (23 atoms): 633 to 1,048 s each on 8 vCPUs (AMD EPYC, Intel Xeon).", "relaxation with outer waters by B3LYP-D4 in C-PCM water, in PySCF (59 atoms): 1,225 s on 32 vCPUs (AMD EPYC)."]}